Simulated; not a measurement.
{"formula": "ScInIrO6", "space_group": "P-31c", "property": "orbital make-up of the electronic states", "method": {"name": "r²SCAN, with Löwdin's projections of the states", "program": "our DFT code", "known_error": "In our tests on 61 crystals, our DFT code and VASP agreed within 0.05 eV on a centre and 1 point on a share nine times in ten, but another choice of orbitals often changes a share by 10 to 60% of itself, and typically moves a centre by 0.1 eV, or by 0.3 for an early metal's d and 0.7 for a metal's p."}, "notes": ["Our DFT code projects the states on free atoms' orbitals, made orthogonal by Löwdin's method, and our own script averages over energy, so counts and shares are approximate.", "A shell's centre is the mean energy of the middle 80% of its filled states, over all its element's atoms, and its marks are the means around their 10% and 90% points. Its count includes its share of the bonds, so a formally empty shell has one too.", "What a shell has below the lowest energy that is counted, as in the 2s bands of N, O and F, is left out, so its count can be short.", "Energies are from the valence-band top, and states are counted down to −12 eV, or −17 for In 5s. A shell may have gaps between its marks, so its centre is a mean and needn't be a level. Weight in a distant band can pull a mark far out, and the centre too.", "The shares of the highest filled and the lowest empty state are means over any states that are degenerate with them. Those within 0.3 eV can differ, since a flatter band nearby can outweigh that state.", "The rest of the states lies in shells that aren't named, such as most elements' outer s, or in no orbital, as between the atoms. Most metals' empty p shells aren't projected on, so their neighbours' counts and shares take in part of that weight.", "The d shell of Sc is wide enough to take in part of the neighbours' states, so its weight in the filled states can be too high.", "These states are calculated without spin–orbit coupling, which would split In 5p and Ir 5d.", "The remaining notes are on the crystal's structure and ground state.", "The magnetic orders were compared without spin–orbit coupling, which is strong on Ir, and can change which is lowest.", "r²SCAN can choose the wrong magnetic order, or give one to a crystal that really has none."], "caution": "The crystal's structure or ground state is in some doubt; see the notes after the results.", "structure": {"cell": {"a": 5.212, "c": 9.074}, "sites": [["Sc", "2c", "1/3", "2/3", 0.25], ["In", "2b", 0, 0, 0], ["Ir", "2d", "2/3", "1/3", 0.25], ["O", "12i", 0.0226, 0.3613, 0.6321]], "relaxed_in": "r²SCAN", "starting_structure": "a calculated one from the Alexandria database"}, "values": {"filled_shells": {"Sc 3d": {"electrons_per_atom": 1.2, "centre_eV": -3.43, "lower_mark_eV": -6.2, "upper_mark_eV": -1.4}, "In 5s": {"electrons_per_atom": 0.5, "centre_eV": -5.79, "lower_mark_eV": -7.4, "upper_mark_eV": -2.7}, "In 5p": {"electrons_per_atom": 0.7, "centre_eV": -4.31, "lower_mark_eV": -6.6, "upper_mark_eV": -1.7}, "Ir 5d": {"electrons_per_atom": 6.0, "centre_eV": -5.02, "lower_mark_eV": -6.9, "upper_mark_eV": -0.5}, "O 2p": {"electrons_per_atom": 4.8, "centre_eV": -3.07, "lower_mark_eV": -6.2, "upper_mark_eV": -1.0}}, "shares_within_0.3_eV_of_the_valence_band_top_percent": {"O 2p": 64, "Ir 5d": 32, "Sc 3d": 1, "In 5p": 1, "the rest": 2}, "shares_within_0.3_eV_of_the_conduction_band_bottom_percent": {"Ir 5d": 49, "O 2p": 44, "In 5s": 2, "Sc 3d": 2, "In 5p": 2, "the rest": 3}, "shares_of_the_highest_filled_state_percent": {"O 2p": 64, "Ir 5d": 32, "Sc 3d": 1, "the rest": 2}, "shares_of_the_lowest_empty_state_percent": {"Ir 5d": 50, "O 2p": 40, "In 5s": 3, "In 5p": 2, "Sc 3d": 2, "the rest": 3}}, "ground_state": {"method": "r²SCAN", "program": "our DFT code", "energy_above_hull_meV_per_atom": 67, "magnetic_order": "antiferromagnetic", "kind_of_order_is_decided_in_this_method": false}, "notes_on_the_results": {"notes": ["The remaining notes are on the crystal's structure and ground state.", "The magnetic order is undecided, since the states that were compared may fill their orbitals differently.", "Without a U, the gap in r²SCAN of a compound with moments on an open d shell can be several times too narrow."]}, "run_times": {"this_property": ["Our DFT code, r²SCAN single point with density of states (36 atoms, 96 k-points, 396-point k-mesh for the density of states, spin-polarised): 2.3 min on 16 vCPUs (AMD EPYC)."]}}